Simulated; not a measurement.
{"material": "amorphous Hf₆₂Nb₃₈ oxide", "nominal_atomic_percent": {"Hf": 19.44, "Nb": 11.91, "O": 68.65}, "how_its_cells_were_made": "The learned potential PET-MAD-S 1.6 cooled 6 melts of about 100 atoms (starting temperature 3900 to 4400 K) at 85 to 96 K/ps, with its pressure corrected to DFT's, to 45% of their starting temperature, and then to 300 K in a few ps. VASP, in r²SCAN+rVV10 without spin, then relaxed each glass's atoms and volume at 0 K. Springs kept the hot anions from pairing. So fast a quench leaves more disorder than a real glass has, and the composition may really crystallise or unmix.", "cell": "Number 5 of 6. One cell's values scatter about the glass's.", "atoms_in_the_cell": {"Hf": 20, "Nb": 12, "O": 70}, "structure": {"method": "A learned potential's quench, last relaxed in r²SCAN+rVV10 by our DFT code.", "cubic_cell_side_angstrom": 10.763, "positions_angstrom": {"Hf": [[9.11, 3.99, 1.5], [4.31, 6.49, 6.47], [7.0, 4.14, 4.15], [4.3, 10.06, 4.89], [4.08, 10.65, 10.59], [1.21, 8.47, 10.56], [3.65, 4.53, 3.79], [4.04, 8.15, 2.31], [10.7, 4.46, 4.5], [6.76, 7.18, 3.82], [6.08, 5.12, 0.95], [8.91, 7.34, 10.07], [10.08, 10.04, 7.88], [1.35, 6.05, 1.98], [1.67, 10.68, 2.9], [1.03, 8.14, 5.15], [2.99, 8.97, 7.9], [8.99, 1.38, 3.66], [5.69, 7.74, 9.85], [6.52, 9.3, 7.39]], "Nb": [[5.25, 1.95, 2.67], [5.69, 2.27, 6.52], [2.95, 5.58, 9.92], [9.07, 0.26, 0.48], [2.08, 2.8, 1.03], [6.21, 2.32, 9.97], [8.77, 2.48, 7.01], [1.25, 1.27, 5.97], [8.95, 6.91, 6.27], [9.95, 8.68, 2.43], [0.01, 4.36, 9.46], [2.4, 3.81, 7.31]], "O": [[10.06, 8.53, 6.33], [8.78, 9.06, 0.61], [4.4, 3.1, 7.4], [2.45, 7.63, 1.13], [9.65, 3.81, 6.22], [2.67, 0.66, 4.77], [1.14, 6.03, 10.39], [0.29, 3.51, 0.46], [4.53, 8.74, 6.41], [4.59, 6.22, 10.66], [3.22, 4.83, 5.76], [7.34, 8.04, 5.98], [7.1, 2.3, 3.14], [1.66, 4.43, 3.41], [0.19, 9.69, 3.97], [10.5, 8.38, 9.12], [8.96, 10.47, 2.54], [9.67, 3.05, 8.77], [7.06, 2.37, 8.16], [10.71, 6.28, 5.41], [5.4, 1.31, 0.94], [7.55, 0.83, 10.46], [2.36, 9.94, 9.66], [8.09, 5.78, 4.96], [2.12, 3.78, 9.49], [9.29, 1.93, 1.55], [7.14, 6.56, 10.7], [7.15, 3.54, 6.12], [5.1, 2.94, 4.79], [5.32, 0.44, 3.65], [5.0, 8.94, 0.58], [1.33, 3.25, 5.72], [4.83, 9.45, 8.82], [8.2, 10.36, 7.52], [7.41, 8.5, 9.08], [3.32, 10.23, 1.85], [10.33, 5.23, 2.54], [7.61, 5.23, 2.44], [8.24, 1.35, 5.52], [0.08, 1.49, 4.46], [2.85, 1.56, 0.03], [2.23, 1.9, 7.5], [7.41, 3.58, 0.4], [5.67, 6.87, 2.17], [0.61, 9.81, 1.32], [5.39, 8.67, 3.88], [2.46, 7.46, 6.49], [5.5, 0.33, 6.41], [3.43, 2.64, 2.65], [8.9, 6.42, 8.01], [9.09, 3.47, 3.69], [8.56, 7.92, 3.35], [2.71, 7.5, 9.21], [3.55, 5.35, 8.09], [10.46, 7.41, 0.96], [10.36, 1.13, 7.05], [2.79, 4.7, 1.05], [0.65, 7.48, 3.26], [4.99, 1.15, 9.26], [1.45, 9.99, 6.82], [5.09, 3.76, 10.35], [1.14, 1.66, 2.13], [5.38, 4.12, 2.64], [5.5, 7.04, 7.94], [3.23, 6.38, 3.17], [2.76, 8.98, 4.03], [9.42, 5.3, 10.46], [0.82, 4.86, 7.78], [10.16, 0.18, 9.74], [5.48, 5.79, 4.83]]}}, "density": {"method": "The volume that VASP's r²SCAN+rVV10 gave after the learned potential's quench.", "known_error": "It was 4% from the measured density (root mean square) in 45 oxide glasses and dense films.", "g_per_cm3": 7.73}, "thermal_conductivity": {"method": "Calculated by the harmonic theory of Allen and Feldman, in r²SCAN+rVV10 without spin, by our plane-wave PAW DFT code. That relaxed the cell's atoms again at its volume, to 0.003 eV/Å, and found its force constants by perturbation theory, at 500 eV and Γ. They were interpolated to 4×4×4 wavevectors, with the long-ranged forces of the Born charges. A mode's diffusivity sums its couplings to the others by the heat flux, and we gave that sum's delta function a Gaussian's standard deviation of 1.1 meV, which is four spacings of the lower half of the modes. The modes have Bose–Einstein statistics, and the structure is frozen at every temperature. Anharmonicity, the long free paths of sound waves, any electrons' heat and a film's interfaces are left out.", "known_error": "It usually reads low, and it failed its check on films. For about 55 bulk oxide glasses at room temperature, it gave a median 0.8 of the measured value, and 0.65 to 1.1 for eight in ten. About a quarter of those were measured as diffusivities, which we multiplied by our own heat capacities. For 19 oxide and nitride films the median was 0.8 too, but that range was 0.5 to 1.6, and it predicted the changes between one laboratory's films no better than assuming none. In–Zn and In–Ga–Zn oxides read 0.45 to 0.75, and no oxide of Hf or Zr could be checked. Other temperatures are nearly unchecked, and the cold values can be much lower still, as Si₃N₄'s was at 100 K.", "at_300_k_w_per_m_k": 0.874, "along_x_y_and_z_at_300_k_w_per_m_k": [0.905, 0.828, 0.889], "by_temperature_w_per_m_k": {"100 K": 0.403, "150 K": 0.574, "200 K": 0.706, "250 K": 0.803, "300 K": 0.874, "400 K": 0.964, "500 K": 1.01, "600 K": 1.05}}, "dielectric_response": {"method": "Perturbation theory in r²SCAN+rVV10 by our DFT code, on a shifted 2×2×2 mesh, with the ions' part from the harmonic modes at Γ. One soft mode can dominate that part in a cell.", "known_error": "These weren't themselves checked against measurements. In 356 oxide cells both constants were a median 2% above those of a method in VASP, whose static constant erred by about 25% against measured oxides. That one was 1.6 to 1.8 times too high for five of nine films with much La or Zr, and only 0.4 to 0.6 of the four highest measured constants, those of Nb₂O₅, SrTa₂O₆, LaLuO₃ and a bismuth borate.", "electronic_dielectric_constant": 4.77, "static_dielectric_constant": 21.0, "mean_born_charges_e": {"Hf": 5.28, "Nb": 5.89, "O": -2.52}}, "run_times": ["r²SCAN+rVV10 relaxation, perturbation theory with a field and Allen–Feldman sums in our DFT code (102 atoms): 817 s on 16 vCPUs (AMD EPYC)."]}